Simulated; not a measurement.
{"material": "amorphous SiO₂/largely crystalline HfO₂ with an oxide layer of Ga", "family": "dipole layers between amorphous silica and largely crystalline hafnia", "design": {"dopant": "Ga", "codopant": null, "share": 50}, "added_cations_1e14_per_cm2": {"Ga": 7.26}, "method": "Learned potentials made this structure. NEP89 quenched the two films, and PET-MAD relaxed them, and then, with every mass set to 25 u, melted the middle of the stack at 5000 K, held it at 3200 K for 4.5 ps, cooled it to 1400 K in 9 ps and then to 100 K, and relaxed it. r²SCAN at 500 eV (PAW, Γ point, dipole correction) then relaxed it for up to 12 steps, towards 0.12 eV/Å. Atoms tagged 0 stayed where the potentials put them, and those tagged 2 moved as one body. The undoped stacks' and crystalline oxides' values were calculated beforehand in the DFT code, with the same PAW files. A threshold shift is the vacuum step of a blank, which is the same stack with a layer of HfO₂, less this stack's.", "check_against_measurements": "This method missed its check: for six elements, differences between mean shifts were 0.32 V off, where 0.25 was allowed and predicting no change gives 0.44. That supports a large change's direction, and not its size. The other quantities are unchecked. No measured shift was compared for Ga.", "limits": "There is no silicon channel, gate metal or fixed charge, and the layer was put at the interface by hand. The potentials have no explicit long-range electrostatics. PET-MAD's energies favour large dipoles more than r²SCAN's do, so it probably exaggerates differences between layers. The slab's free faces can set its gap. The melt's height is fixed by an assumed volume for each oxide, which the added thickness mostly repeats.", "note": "This is one small glass. Its step scatters from glass to glass by 0.6 to 1.2 V, depending on the layer, so only the mean of many is a prediction. A state's shares are as the DFT code divides it among the atoms, and another division would give other shares.", "zero_of_the_shifts": "The blank only adds HfO₂ to HfO₂, which should shift nothing, yet its vacuum step lies 0.26 ± 0.05 V from that of the stack with no layer, for an unknown cause. So the zero of these shifts is unsure by about that much, and those from the blank were mostly more negative than the measured ones.", "threshold_shift_of_all_cells_V": {"mean": 0.137, "standard_error": 0.067, "cells": 128, "mean_from_the_stack_with_no_layer": 0.402}, "r2SCAN": {"vacuum_step_hafnia_less_silica_eV": -2.214, "slab_gap_eV": 3.904, "highest_filled_state_shares": {"Si": 0.01, "O": 0.94, "Hf": 0.01, "Ga": 0.04}, "lowest_empty_state_shares": {"Si": 0.0, "O": 0.43, "Hf": 0.54, "Ga": 0.03}, "threshold_shift_V": 0.841, "largest_force_left_eV_per_angstrom": 0.16, "dopants": {"Ga": {"effective_coordination_number": 4.03, "oxygen_bond_angstrom": 1.861, "share_of_its_oxygens_on_Si": 0.2, "share_of_its_oxygens_on_Hf": 0.72}}, "Si_O_Si_bridges": 43, "oxygens_on_one_Si": 10, "O_O_bonds": 0}, "structure_from_the_learned_potentials": {"cell_angstrom": [10.5, 10.5, 29.0], "elements": "Si Si Si O Si O Si O O O O Si Si Si Si O O Si O Si Si O O Si O Si O O Si O O Si O Si O Si Si O Si Si Si O O O O O O O O Si O O O O Si O O O O O O O O O O O O O O O O O O Hf Hf O O O O O O O O O Hf O O O O O O O O Hf O O O Hf O Hf O O Hf O Hf Hf Hf O O O Hf O O Hf Hf O O Hf O O Hf Hf O O O Hf Hf O O Hf Hf O Hf O O O O Hf Hf O O Hf O O Ga O Ga Ga O O O O O Ga O Ga O O O O Ga Ga Ga O", "tags": "10111100011101110101110110100110100001000111000001010100100100000101011121111211211122212221211122121122112222222211222211212111121121211212122111111111111111111111", "positions_angstrom": [[2.962, 7.084, 11.448], [4.583, 10.281, 6.367], [5.656, 6.044, 11.292], [0.801, 0.428, 11.471], [0.58, 10.488, 16.222], [8.338, 3.952, 10.322], [7.96, 3.932, 8.753], [3.571, 0.845, 5.609], [2.392, 4.998, 7.871], [3.561, 0.444, 13.665], [5.948, 6.842, 9.926], [8.614, 6.571, 12.202], [2.43, 1.911, 6.126], [4.852, 1.236, 13.06], [4.453, 3.237, 10.632], [2.829, 0.394, 9.895], [4.439, 0.126, 7.97], [1.844, 4.316, 11.733], [9.932, 1.533, 7.626], [9.494, 3.828, 11.451], [9.725, 0.84, 11.484], [4.448, 6.791, 12.075], [4.771, 2.489, 9.148], [1.74, 9.892, 10.625], [5.456, 4.462, 10.976], [3.667, 1.329, 8.772], [3.169, 6.616, 9.901], [2.744, 3.464, 5.698], [8.448, 7.494, 6.924], [8.596, 7.328, 13.61], [5.972, 0.185, 12.544], [3.612, 7.319, 6.654], [1.99, 5.932, 12.104], [7.721, 10.218, 6.186], [0.664, 5.128, 6.005], [2.115, 6.365, 8.703], [6.062, 6.389, 8.393], [9.454, 2.34, 12.103], [2.249, 4.91, 6.246], [8.604, 1.15, 8.479], [9.87, 1.815, 6.022], [2.972, 3.876, 10.644], [0.602, 9.036, 9.773], [9.217, 7.319, 10.886], [9.361, 3.34, 5.684], [0.924, 1.578, 5.557], [7.606, 2.42, 8.294], [9.434, 7.773, 8.202], [8.337, 8.736, 5.884], [10.199, 7.687, 9.606], [4.711, 6.505, 7.532], [4.468, 2.081, 11.728], [7.852, 10.403, 7.798], [8.981, 10.262, 12.406], [9.651, 4.77, 6.428], [9.295, 4.494, 8.001], [0.672, 6.413, 9.405], [6.132, 10.405, 5.84], [3.072, 6.178, 5.598], [9.224, 5.071, 12.468], [4.128, 8.732, 6.068], [7.008, 7.414, 7.618], [8.808, 6.131, 6.094], [6.715, 4.896, 8.382], [2.352, 7.602, 7.664], [3.142, 7.873, 14.362], [8.712, 0.802, 5.442], [2.488, 8.658, 11.461], [2.51, 1.845, 7.753], [9.06, 0.858, 9.99], [6.972, 6.209, 12.23], [0.481, 4.054, 10.892], [8.693, 1.729, 23.484], [0.303, 7.186, 19.285], [6.793, 0.069, 19.645], [9.892, 9.481, 15.828], [5.365, 1.717, 19.778], [8.663, 3.48, 21.53], [3.236, 4.533, 15.24], [0.444, 7.363, 17.317], [1.008, 8.715, 23.558], [4.614, 9.89, 16.306], [5.651, 7.17, 18.333], [2.067, 8.559, 18.995], [4.817, 5.217, 22.014], [8.696, 8.722, 23.494], [8.66, 10.469, 21.538], [6.061, 1.995, 17.146], [5.937, 3.471, 21.718], [3.447, 1.722, 23.496], [8.666, 6.98, 21.528], [5.652, 5.182, 19.921], [0.693, 6.974, 21.729], [1.365, 3.708, 19.542], [5.134, 4.251, 17.603], [0.11, 5.258, 19.956], [3.448, 8.713, 23.484], [7.407, 6.971, 23.11], [5.133, 9.932, 18.68], [10.073, 5.226, 22.015], [8.91, 6.18, 16.077], [2.716, 5.003, 19.017], [7.401, 3.475, 23.11], [3.414, 6.951, 21.536], [8.881, 8.074, 16.786], [4.254, 1.056, 17.685], [10.073, 8.72, 22.027], [3.407, 10.474, 21.539], [3.408, 3.462, 21.53], [3.446, 5.208, 23.49], [10.073, 1.723, 22.022], [1.006, 1.724, 23.552], [1.003, 5.223, 23.548], [7.404, 10.473, 23.118], [7.066, 6.819, 19.723], [10.289, 8.949, 20.005], [0.685, 3.473, 21.732], [2.158, 10.469, 23.128], [6.257, 8.718, 23.542], [0.686, 10.47, 21.744], [9.101, 4.156, 16.564], [7.312, 6.199, 14.8], [6.252, 5.222, 23.54], [2.022, 9.636, 16.216], [8.693, 5.23, 23.481], [5.138, 3.615, 15.61], [6.448, 3.407, 18.969], [2.67, 1.29, 18.91], [0.223, 1.692, 19.997], [2.156, 6.965, 23.121], [1.39, 10.43, 19.605], [3.508, 2.24, 16.218], [4.816, 1.722, 22.02], [7.365, 4.21, 15.432], [6.254, 1.728, 23.543], [7.983, 4.444, 18.36], [7.544, 9.803, 17.713], [4.824, 8.717, 22.018], [1.799, 3.037, 14.987], [5.932, 10.472, 21.734], [3.481, 6.843, 16.929], [2.157, 3.469, 23.119], [5.939, 6.967, 21.719], [6.861, 8.669, 20.257], [3.492, 9.582, 14.833], [1.884, 3.403, 13.05], [7.478, 0.874, 16.521], [9.642, 1.82, 18.416], [0.16, 3.397, 18.033], [5.4, 2.342, 14.125], [5.377, 5.666, 14.861], [0.288, 0.289, 17.855], [0.223, 4.052, 15.431], [7.526, 10.467, 13.36], [8.78, 7.244, 18.679], [4.29, 5.742, 18.33], [8.855, 2.047, 16.703], [7.269, 10.407, 15.072], [6.95, 7.788, 16.029], [7.939, 1.711, 19.216], [5.79, 8.753, 17.256], [3.663, 6.323, 15.084], [2.164, 8.059, 17.184], [0.875, 1.261, 15.336]]}, "structure_after_r2SCAN": {"cell_angstrom": [10.5, 10.5, 29.0], "elements": "Si Si Si O Si O Si O O O O Si Si Si Si O O Si O Si Si O O Si O Si O O Si O O Si O Si O Si Si O Si Si Si O O O O O O O O Si O O O O Si O O O O O O O O O O O O O O O O O O Hf Hf O O O O O O O O O Hf O O O O O O O O Hf O O O Hf O Hf O O Hf O Hf Hf Hf O O O Hf O O Hf Hf O O Hf O O Hf Hf O O O Hf Hf O O Hf Hf O Hf O O O O Hf Hf O O Hf O O Ga O Ga Ga O O O O O Ga O Ga O O O O Ga Ga Ga O", "tags": "10111100011101110101110110100110100001000111000001010100100100000101011121111211211122212221211122121122112222222211222211212111121121211212122111111111111111111111", "positions_angstrom": [[2.992, 7.139, 11.411], [4.583, 10.281, 6.367], [5.695, 6.151, 11.253], [0.806, 0.447, 11.443], [1.187, 11.093, 16.54], [8.399, 3.947, 10.308], [7.96, 3.932, 8.753], [3.571, 0.845, 5.609], [2.392, 4.998, 7.871], [3.846, 1.161, 14.07], [5.909, 6.951, 9.878], [8.644, 6.594, 12.167], [2.43, 1.911, 6.126], [5.134, 1.787, 13.278], [4.52, 3.322, 10.606], [2.849, 0.428, 9.915], [4.439, 0.126, 7.97], [1.932, 4.402, 11.782], [9.932, 1.533, 7.626], [9.522, 3.839, 11.47], [9.733, 0.848, 11.475], [4.464, 6.836, 12.073], [4.771, 2.489, 9.148], [1.757, 9.913, 10.608], [5.503, 4.58, 10.881], [3.667, 1.329, 8.772], [3.184, 6.648, 9.88], [2.744, 3.464, 5.698], [8.448, 7.494, 6.924], [8.794, 7.395, 13.555], [6.157, 0.562, 13.017], [3.612, 7.319, 6.654], [1.98, 6.035, 12.062], [7.721, 10.218, 6.186], [0.664, 5.128, 6.005], [2.115, 6.365, 8.703], [6.062, 6.389, 8.393], [9.422, 2.342, 12.122], [2.249, 4.91, 6.246], [8.604, 1.15, 8.479], [9.87, 1.815, 6.022], [3.022, 3.917, 10.671], [0.647, 9.04, 9.744], [9.27, 7.354, 10.873], [9.361, 3.34, 5.684], [0.924, 1.578, 5.557], [7.606, 2.42, 8.294], [9.434, 7.773, 8.202], [8.337, 8.736, 5.884], [10.226, 7.697, 9.588], [4.711, 6.505, 7.532], [4.708, 2.276, 11.8], [7.852, 10.403, 7.798], [9.002, 10.316, 12.465], [9.651, 4.77, 6.428], [9.295, 4.494, 8.001], [0.676, 6.4, 9.401], [6.132, 10.405, 5.84], [3.072, 6.178, 5.598], [9.235, 5.094, 12.453], [4.128, 8.732, 6.068], [7.008, 7.414, 7.618], [8.808, 6.131, 6.094], [6.715, 4.896, 8.382], [2.352, 7.602, 7.664], [3.736, 8.462, 14.548], [8.712, 0.802, 5.442], [2.526, 8.71, 11.46], [2.51, 1.845, 7.753], [9.054, 0.849, 9.995], [7.036, 6.354, 12.102], [0.556, 3.999, 11.027], [9.479, 2.416, 23.814], [0.937, 7.865, 19.603], [7.43, 0.773, 19.925], [10.494, 10.105, 16.111], [6.133, 2.401, 20.184], [9.448, 4.167, 21.859], [3.816, 5.11, 15.286], [1.066, 8.018, 17.634], [1.794, 9.402, 23.887], [5.209, 10.428, 16.475], [6.302, 7.815, 18.553], [2.734, 9.177, 19.271], [5.603, 5.904, 22.344], [9.482, 9.408, 23.823], [9.446, 11.155, 21.867], [6.685, 2.584, 17.416], [6.723, 4.158, 22.047], [4.233, 2.409, 23.826], [9.451, 7.666, 21.858], [6.368, 5.835, 20.196], [1.478, 7.66, 22.058], [2.012, 4.41, 19.829], [5.768, 4.882, 17.8], [0.798, 5.944, 20.272], [4.234, 9.399, 23.814], [8.192, 7.657, 23.44], [5.851, 10.639, 18.847], [10.858, 5.912, 22.345], [9.544, 6.799, 16.369], [3.4, 5.643, 19.276], [8.187, 4.162, 23.44], [4.199, 7.638, 21.866], [9.527, 8.696, 17.104], [4.869, 1.607, 17.728], [10.859, 9.407, 22.356], [4.193, 11.161, 21.869], [4.194, 4.148, 21.86], [4.232, 5.895, 23.82], [10.859, 2.41, 22.352], [1.792, 2.41, 23.882], [1.789, 5.91, 23.878], [8.19, 11.159, 23.448], [7.671, 7.511, 20.014], [11.002, 9.633, 20.335], [1.471, 4.16, 22.061], [2.943, 11.156, 23.457], [7.043, 9.405, 23.871], [1.472, 11.157, 22.074], [9.763, 4.741, 16.791], [7.895, 6.756, 15.173], [7.038, 5.908, 23.869], [2.622, 10.229, 16.503], [9.479, 5.916, 23.81], [5.722, 4.218, 15.748], [7.087, 4.048, 19.174], [3.41, 1.778, 19.079], [0.992, 2.382, 20.289], [2.942, 7.652, 23.45], [2.096, 11.069, 19.894], [4.144, 2.887, 16.386], [5.602, 2.409, 22.349], [7.972, 4.763, 15.697], [7.04, 2.415, 23.873], [8.644, 5.027, 18.573], [8.242, 10.434, 17.962], [5.61, 9.403, 22.347], [2.388, 3.579, 15.131], [6.718, 11.159, 22.063], [4.06, 7.402, 17.131], [2.943, 4.156, 23.448], [6.724, 7.654, 22.049], [7.396, 9.351, 20.534], [4.002, 10.157, 15.041], [2.172, 3.657, 13.182], [8.175, 1.511, 16.819], [10.345, 2.479, 18.71], [0.826, 4.074, 18.316], [5.754, 3.04, 14.136], [5.961, 6.279, 15.17], [0.926, 0.892, 18.174], [0.88, 4.66, 15.66], [7.827, 10.978, 13.583], [9.41, 7.916, 19.015], [4.942, 6.376, 18.514], [9.554, 2.667, 16.989], [7.859, 11.286, 15.272], [7.626, 8.483, 16.258], [8.65, 2.34, 19.479], [6.471, 9.411, 17.48], [4.221, 6.906, 15.261], [2.809, 8.66, 17.47], [1.467, 1.883, 15.692]]}, "run_times": ["melt and quench of 2 cells with the learned potential PET-MAD, 64 runs (164 atoms): 2,658 to 6,344 s each on 4 vCPUs (AMD EPYC, Intel Xeon).", "r²SCAN relaxation, 128 runs (164 atoms): 89 to 1,094 s each on 16 vCPUs (AMD EPYC, Intel Xeon).", "HSE06 single point, 4 runs (164 atoms): 358 to 728 s each on 16 vCPUs (AMD EPYC, Intel Xeon)."]}